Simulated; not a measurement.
{"formula": "BaY2CoO5", "space_group": "Pnma", "property": "surface energy and band edges", "of": {"face": "(1 0 0)", "termination": "2 O, with Y at 0.11 Å beneath it as cut"}, "method": {"name": "r²SCAN+U (U = 2.3 eV on Co) on a slab, with HSE06 for the band edges that are marked so", "program": "dft", "known_error": "Magnets with a gap are untested, and on ten faces of other crystals ionisation energies were on average 0.8 eV too low in r²SCAN and 0.4 eV off in HSE06, and up to 1.7 and 1.1 too low. No slab in those tests had a U."}, "notes": ["The slab was started in the crystal's magnetic order, and no other was tried at the face.", "The band edges are the crystal's own, and leave out the face's states in the gap.", "The moments are sizes, for each element's outermost atoms, however deep those lie. Each is within a sphere whose radius is about 0.4 of its atom's shortest bond, so a change in that bond at the face changes the value by that alone.", "The cut breaks 14.8 Ba–O (2.70 to 3.05 Å) and 9.9 Y–O (2.30 Å) bonds per nm², for the two new faces together.", "The slab is bare and stoichiometric. A learned potential (PET-OMat) chose its cut and starting positions, from which r²SCAN+U relaxed it, with its middle held. A reconstruction may have been missed.", "The remaining notes are on the crystal's structure and ground state.", "In our tests on oxides, the gap in r²SCAN with a U missed measured ones by 0.5 eV on average, and was about as often too wide as too narrow.", "r²SCAN+U can choose the wrong magnetic order, or give one to a crystal that really has none."], "caution": "Some of these results are doubtful; see the notes after them.", "values": {"surface_energy_J_per_m2": 1.22, "ionisation_energy_eV": 4.11, "electron_affinity_eV": 1.41, "ionisation_energy_hse06_eV": 4.69, "electron_affinity_hse06_eV": 1.03, "gap_at_face_eV": 2.34, "filled_surface_states_above_valence_top_eV": 0.36, "tensile_surface_stress_averaged_over_directions_N_per_m": -0.1, "outer_atoms_move_out_from_slab_middle_A": {"O": -0.12}, "moment_within_spheres_of_topmost_atoms_μB": {"Co": 2.47}, "their_moment_within_spheres_in_the_crystal_μB": {"Co": 2.5}}, "structure": {"cell": {"a": 12.286, "b": 5.719, "c": 7.079}, "sites": [["Ba", "4c", 0.0991, 0.25, 0.0786], ["Y", "4c", 0.2083, 0.25, 0.6205], ["Y", "4c", 0.4256, 0.25, 0.9005], ["Co", "4c", 0.3473, 0.25, 0.3069], ["O", "4c", 0.3981, 0.25, 0.5752], ["O", "8d", 0.0653, 0.5039, 0.6672], ["O", "8d", 0.2249, 0.0017, 0.3605]], "relaxed_in": "r²SCAN+U (U = 2.3 eV on Co)", "starting_structure": "a measured one from the Crystallography Open Database", "slab": {"atoms": 72, "thickness_A": 24.6, "surface_cell": {"a": 5.72, "b": 7.08, "gamma": 90.0}}}, "ground_state": {"method": "r²SCAN+U", "program": "dft", "energy_above_hull_meV_per_atom": 0, "magnetic_order": "antiferromagnetic"}, "notes_on_the_results": {"notes": ["In HSE06 the crystal and the slab may have their open shells in different states, so its band edges are less sure.", "In the slab's middle, the orbitals that have a U started from the crystal's own filling. Near its faces they went on from a thinner slab's, which had started from that too. The free atoms were slightly shaken. Some or all of the outer Co ions ended in another filling than the crystal's. The outer ions' other fillings weren't searched, and one may lie lower."]}, "run_times": {"this_property": ["The learned potential PET-OMat, first guess at the structure, which DFT may not use (36 atoms): 9 s on 4 vCPUs (Intel Xeon).", "The learned potential PET-OMat, screening and relaxations of candidate slabs, 4 runs: from 79 s (at most 96 atoms, 1 face) to 6.7 min (at most 200 atoms, 8 faces) on 16 vCPUs (AMD EPYC), summing to 14 min.", "r²SCAN+U relaxation in a fixed cell, 8 runs (spin-polarised): from 1.9 min (36 atoms, 32 k-points, 5 steps) to 18 min (108 atoms, 4 k-points, cell with vacuum, 10 steps) on 16 vCPUs (AMD EPYC), summing to 45 min.", "r²SCAN+U single point, 9 runs (spin-polarised): from 21 s (36 atoms, 24 k-points) to 3.6 min (108 atoms, 6 k-points, cell with vacuum) on 16 vCPUs (AMD EPYC), summing to 12 min.", "r²SCAN+U single point with band energies, 2 runs (spin-polarised): 19 s (36 atoms, 18 k-points, bands at 1 k-point) and 4.0 min (72 atoms, 12 k-points, bands at 29 k-points, cell with vacuum) on 16 vCPUs (AMD EPYC).", "HSE06 single point with band energies (36 atoms, 18 k-points, bands at 3 k-points, spin-polarised): 67 s on 32 vCPUs (AMD EPYC).", "HSE06 single point (36 atoms, 6 k-points, spin-polarised, cell with vacuum): 35 min on 16 vCPUs (AMD EPYC).", "Together these used 30 vCPU-hours.", "These runs were for 4 cuts of its faces together."]}}